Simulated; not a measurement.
{"material": "amorphous SiO₂/largely crystalline HfO₂ with an oxide layer of Mo, at 3.6×10¹⁴ cations/cm²", "family": "thinner and thicker dipole layers between amorphous silica and largely crystalline hafnia", "design": {"dopant": "Mo", "codopant": null, "share": 50, "cations": 4}, "added_cations_1e14_per_cm2": {"Mo": 3.63}, "method": "Learned potentials made this structure. NEP89 quenched the two films, and PET-MAD relaxed them, and then, with every mass set to 25 u, melted the middle of the stack at 5000 K, held it at 3200 K for 4.5 ps, cooled it to 1400 K in 9 ps and then to 100 K, and relaxed it. r²SCAN at 500 eV (PAW, Γ point, dipole correction) then relaxed it for up to 12 steps, towards 0.12 eV/Å. Atoms tagged 0 stayed where the potentials put them, and those tagged 2 moved as one body. The undoped stacks' and crystalline oxides' values were calculated beforehand in the DFT code, with the same PAW files. A threshold shift is the vacuum step of a blank, which is the same stack with a layer of HfO₂, less this stack's. The blank's layer has as many cations as this one. What HSE06 adds to the blank is taken from a blank with eight. No cell was tested for whether bonds still join the silica to the hafnia.", "check_against_measurements": "At this dose the method failed its check. With La, Al and Y, mean shifts from the blank were 0.165 V off, where predicting no shift gives 0.166, though the three came out in the measured order. From the stack with no layer, which wasn't the check's zero, they were 0.05 V off. The measured values were interpolated or scaled from other doses, and the other elements and quantities are unchecked at this one. No measured shift was compared for Mo.", "limits": "There is no silicon channel, gate metal or fixed charge, and the layer was put at the interface by hand. The potentials have no explicit long-range electrostatics. PET-MAD's energies favour large dipoles more than r²SCAN's do, so it probably exaggerates differences between layers. The slab's free faces can set its gap. The melt's height is fixed by an assumed volume for each oxide, which the added thickness mostly repeats.", "note": "This is one small glass. Its step scatters from glass to glass by 0.6 to 1.2 V, depending on the layer, so only the mean of many is a prediction. A state's shares are as the DFT code divides it among the atoms, and another division would give other shares.", "zero_of_the_shifts": "The blank only adds HfO₂ to HfO₂, which should shift nothing, yet its vacuum step lies 0.21 ± 0.05 V from that of the stack with no layer, for an unknown cause. So the zero of these shifts is unsure by about that much, and those from the blank were mostly more negative than the measured ones. This layer's mean shift is negative from the blank and positive from the stack with no layer, so the calculation doesn't show which way it moves a threshold.", "r2SCAN": {"vacuum_step_hafnia_less_silica_eV": -1.149, "slab_gap_eV": 2.205, "highest_filled_state_shares": {"O": 0.96, "Si": 0.0, "Hf": 0.04, "Mo": 0.0}, "lowest_empty_state_shares": {"O": 0.38, "Si": 0.02, "Hf": 0.0, "Mo": 0.6}, "threshold_shift_V": 0.486, "largest_force_left_eV_per_angstrom": 0.47, "dopants": {"Mo": {"effective_coordination_number": 3.97, "oxygen_bond_angstrom": 1.786, "share_of_its_oxygens_on_Si": 0.25, "share_of_its_oxygens_on_Hf": 0.44}}, "Si_O_Si_bridges": 44, "oxygens_on_one_Si": 8, "O_O_bonds": 0}, "structure_from_the_learned_potentials": {"cell_angstrom": [10.5, 10.5, 29.0], "elements": "O O O O O O O O O Si O O Si Si O Si Si Si O O O O O O O Si O O O O O Si O O O O O O O O O O Si Si Si O Si O O O Si O O O Si Si O O Si Si Si O Si O Si Si O O Si O Si Si O Hf O O Hf Hf Hf O O Hf Hf O O O O Hf O O O O Hf Hf Hf Hf Hf O O O O Hf Hf O O O Hf O Hf O O O Hf Hf O O Hf O O Hf O Hf O O O Hf Hf O O O O O O Hf O O O O O O O O O O O O Mo O O O Mo O O O O Mo O O Mo O", "tags": "0110111011010100010100100010011100100001110011011111110100010000010011112111221212211112112211111122211222221222112122222212122111112212221211111111111111111111", "positions_angstrom": [[2.528, 2.356, 7.948], [2.834, 8.285, 11.094], [8.924, 0.695, 10.489], [9.384, 2.866, 5.675], [2.492, 2.854, 12.366], [0.71, 4.807, 11.7], [8.695, 7.672, 17.07], [5.701, 1.542, 8.333], [4.071, 2.333, 10.317], [1.612, 8.125, 10.041], [9.777, 0.232, 5.945], [0.589, 7.036, 10.606], [1.121, 2.605, 8.722], [9.264, 0.716, 16.686], [4.651, 5.591, 5.405], [5.046, 5.304, 8.56], [5.757, 1.38, 6.72], [9.689, 9.836, 9.984], [10.267, 6.33, 7.761], [6.94, 0.106, 12.44], [6.161, 8.542, 8.063], [0.676, 4.146, 8.565], [4.754, 9.236, 12.878], [8.3, 8.687, 6.393], [2.06, 7.514, 8.546], [2.782, 2.344, 6.329], [3.125, 0.331, 11.549], [6.246, 7.569, 5.62], [6.214, 5.723, 7.528], [8.985, 8.777, 10.966], [0.807, 9.557, 10.063], [10.143, 5.888, 11.171], [2.756, 3.814, 5.641], [6.211, 10.37, 6.246], [8.497, 2.093, 12.628], [10.495, 1.789, 7.88], [9.468, 9.701, 8.399], [2.093, 6.323, 6.236], [4.251, 1.66, 6.107], [5.029, 9.246, 10.266], [1.412, 2.038, 10.211], [6.947, 7.395, 10.436], [6.706, 8.83, 6.566], [8.045, 3.649, 6.262], [3.941, 9.416, 11.478], [1.985, 4.955, 13.984], [3.29, 5.213, 6.224], [7.2, 8.143, 12.967], [8.816, 1.079, 15.155], [4.761, 6.665, 9.404], [2.775, 1.844, 11.106], [5.643, 4.062, 9.384], [6.676, 2.049, 10.693], [8.968, 6.483, 12.098], [1.117, 7.121, 7.275], [7.729, 1.162, 11.505], [1.428, 1.684, 5.68], [7.371, 4.934, 5.433], [9.78, 4.975, 8.527], [1.411, 3.95, 12.845], [6.162, 5.963, 5.922], [6.855, 2.518, 6.285], [9.676, 9.382, 6.828], [8.59, 4.231, 7.701], [10.389, 1.69, 6.249], [5.734, 7.971, 9.521], [3.717, 4.89, 7.754], [0.492, 8.458, 6.583], [6.303, 9.436, 13.412], [9.256, 5.202, 10.005], [5.525, 2.474, 9.65], [7.994, 7.703, 11.634], [3.514, 9.08, 23.595], [3.635, 4.082, 18.305], [7.313, 2.687, 19.397], [5.232, 5.458, 18.116], [1.765, 2.679, 23.164], [1.766, 7.928, 23.162], [10.474, 4.17, 18.316], [7.017, 6.639, 23.531], [3.564, 2.658, 19.745], [3.514, 5.264, 22.064], [5.265, 7.927, 23.163], [0.133, 3.229, 13.532], [6.413, 9.676, 15.016], [0.254, 4.316, 16.089], [7.009, 5.511, 19.935], [0.019, 0.014, 22.064], [9.554, 2.054, 17.564], [4.947, 8.116, 17.653], [0.013, 3.83, 23.588], [5.264, 9.394, 21.775], [1.661, 1.74, 19.553], [5.378, 1.44, 19.412], [5.289, 6.978, 19.407], [0.169, 8.239, 17.101], [6.585, 9.108, 16.971], [7.044, 7.991, 19.087], [0.016, 6.64, 23.531], [3.516, 1.39, 23.537], [1.766, 4.143, 21.773], [8.675, 6.866, 19.433], [3.579, 9.48, 18.286], [8.768, 9.398, 21.771], [1.767, 1.417, 21.583], [8.768, 6.669, 21.577], [8.765, 2.677, 23.157], [0.016, 9.081, 23.589], [8.792, 1.256, 19.486], [7.012, 3.828, 23.584], [5.262, 1.415, 21.577], [7.016, 1.388, 23.528], [6.821, 4.221, 18.247], [1.742, 6.944, 19.472], [5.265, 6.666, 21.579], [8.922, 6.055, 14.688], [5.264, 2.678, 23.158], [8.765, 4.146, 21.77], [8.771, 1.418, 21.575], [0.015, 5.263, 22.062], [1.768, 6.665, 21.579], [7.016, 0.012, 22.062], [0.076, 0.296, 19.914], [3.515, 3.831, 23.59], [1.979, 8.333, 17.892], [7.014, 5.263, 22.062], [3.515, 0.013, 22.068], [0.001, 5.507, 19.947], [3.619, 0.181, 19.931], [10.335, 7.976, 19.152], [3.274, 5.465, 19.788], [10.456, 10.114, 16.592], [1.768, 9.392, 21.771], [8.767, 7.93, 23.159], [7.034, 0.272, 20.015], [3.515, 6.638, 23.534], [0.016, 1.389, 23.534], [5.263, 4.144, 21.768], [3.549, 8.019, 19.779], [7.016, 9.079, 23.588], [5.269, 2.922, 17.941], [8.097, 0.015, 17.577], [3.515, 2.2, 15.798], [6.569, 7.173, 15.804], [8.696, 5.322, 17.965], [5.327, 0.084, 17.852], [1.535, 5.46, 15.729], [3.096, 5.104, 16.445], [0.979, 7.168, 15.511], [3.169, 9.924, 15.777], [9.892, 1.572, 13.726], [1.079, 5.93, 17.772], [10.386, 2.821, 19.797], [7.191, 4.454, 16.232], [2.193, 0.67, 17.864], [2.389, 0.951, 16.026], [10.462, 0.281, 12.824], [1.76, 3.282, 18.092], [7.936, 6.11, 16.047], [0.98, 1.361, 14.964]]}, "structure_after_r2SCAN": {"cell_angstrom": [10.5, 10.5, 29.0], "elements": "O O O O O O O O O Si O O Si Si O Si Si Si O O O O O O O Si O O O O O Si O O O O O O O O O O Si Si Si O Si O O O Si O O O Si Si O O Si Si Si O Si O Si Si O O Si O Si Si O Hf O O Hf Hf Hf O O Hf Hf O O O O Hf O O O O Hf Hf Hf Hf Hf O O O O Hf Hf O O O Hf O Hf O O O Hf Hf O O Hf O O Hf O Hf O O O Hf Hf O O O O O O Hf O O O O O O O O O O O O Mo O O O Mo O O O O Mo O O Mo O", "tags": "0110111011010100010100100010011100100001110011011111110100010000010011112111221212211112112211111122211222221222112122222212122111112212221211111111111111111111", "positions_angstrom": [[2.528, 2.356, 7.948], [2.802, 8.214, 11.092], [8.94, 0.666, 10.499], [9.384, 2.866, 5.675], [2.529, 2.831, 12.325], [0.615, 4.726, 11.833], [9.389, 6.901, 17.43], [5.701, 1.542, 8.333], [4.129, 2.268, 10.333], [1.583, 8.056, 10.048], [9.777, 0.232, 5.945], [0.6, 6.935, 10.623], [1.121, 2.605, 8.722], [9.446, 0.236, 16.716], [4.651, 5.591, 5.405], [5.046, 5.304, 8.56], [5.757, 1.38, 6.72], [9.689, 9.806, 9.987], [10.267, 6.33, 7.761], [6.83, 0.074, 12.31], [6.161, 8.542, 8.063], [0.676, 4.146, 8.565], [4.687, 9.145, 12.8], [8.3, 8.687, 6.393], [2.06, 7.514, 8.546], [2.782, 2.344, 6.329], [3.074, 0.285, 11.509], [6.246, 7.569, 5.62], [6.214, 5.723, 7.528], [8.986, 8.734, 10.955], [0.794, 9.49, 10.063], [10.118, 5.826, 11.218], [2.756, 3.814, 5.641], [6.211, 10.37, 6.246], [8.577, 1.846, 12.767], [10.495, 1.789, 7.88], [9.468, 9.701, 8.399], [2.093, 6.323, 6.236], [4.251, 1.66, 6.107], [4.965, 9.234, 10.207], [1.424, 2.02, 10.198], [6.929, 7.396, 10.418], [6.706, 8.83, 6.566], [8.045, 3.649, 6.262], [3.88, 9.375, 11.419], [2.069, 4.779, 14.034], [3.29, 5.213, 6.224], [7.181, 8.135, 12.938], [9.007, 0.654, 15.199], [4.746, 6.657, 9.402], [2.796, 1.815, 11.078], [5.639, 4.059, 9.383], [6.771, 2.111, 10.698], [8.939, 6.455, 12.124], [1.117, 7.121, 7.275], [7.758, 1.144, 11.53], [1.428, 1.684, 5.68], [7.371, 4.934, 5.433], [9.78, 4.975, 8.527], [1.411, 3.84, 12.896], [6.162, 5.963, 5.922], [6.855, 2.518, 6.285], [9.676, 9.382, 6.828], [8.59, 4.231, 7.701], [10.389, 1.69, 6.249], [5.713, 7.966, 9.507], [3.717, 4.89, 7.754], [0.492, 8.458, 6.583], [6.224, 9.406, 13.285], [9.256, 5.17, 10.014], [5.575, 2.468, 9.666], [7.981, 7.673, 11.618], [3.828, 8.535, 23.779], [3.806, 3.65, 18.463], [7.539, 2.187, 19.475], [5.457, 5.064, 18.342], [2.078, 2.134, 23.348], [2.079, 7.383, 23.346], [10.838, 3.603, 18.475], [7.33, 6.094, 23.715], [3.84, 2.154, 19.885], [3.828, 4.719, 22.248], [5.579, 7.382, 23.347], [0.244, 2.991, 13.623], [6.236, 9.651, 14.88], [0.612, 3.844, 16.276], [7.331, 4.939, 20.09], [0.332, -0.531, 22.248], [9.707, 1.489, 17.704], [5.414, 7.782, 17.874], [0.326, 3.285, 23.772], [5.577, 8.849, 21.959], [1.999, 1.116, 19.693], [5.663, 1.054, 19.566], [5.762, 6.538, 19.647], [0.6, 7.913, 17.412], [6.544, 9.06, 16.736], [7.526, 7.422, 19.517], [0.329, 6.095, 23.715], [3.83, 0.845, 23.721], [2.079, 3.598, 21.957], [9.104, 6.263, 19.595], [3.907, 8.944, 18.58], [9.081, 8.853, 21.955], [2.081, 0.872, 21.767], [9.082, 6.124, 21.761], [9.078, 2.132, 23.341], [0.33, 8.536, 23.772], [9.078, 0.794, 19.695], [7.326, 3.283, 23.768], [5.575, 0.87, 21.761], [7.33, 0.843, 23.712], [7.048, 3.803, 18.366], [2.154, 6.358, 19.696], [5.578, 6.121, 21.763], [9.286, 5.587, 14.859], [5.577, 2.133, 23.342], [9.078, 3.602, 21.954], [9.084, 0.873, 21.759], [0.328, 4.718, 22.246], [2.081, 6.12, 21.763], [7.329, -0.533, 22.246], [0.334, -0.261, 20.062], [3.829, 3.286, 23.774], [2.435, 7.691, 18.076], [7.328, 4.718, 22.246], [3.829, -0.532, 22.252], [0.32, 4.933, 20.111], [3.875, -0.31, 20.147], [10.813, 7.425, 19.414], [3.581, 4.87, 20.079], [10.713, 9.705, 16.671], [2.082, 8.847, 21.955], [9.08, 7.385, 23.343], [7.325, -0.208, 20.144], [3.828, 6.093, 23.718], [0.329, 0.844, 23.718], [5.576, 3.6, 21.952], [3.948, 7.482, 20.018], [7.329, 8.534, 23.772], [5.483, 2.543, 18.082], [8.236, -0.604, 17.405], [3.692, 1.475, 15.912], [7.292, 7.238, 15.932], [9.017, 4.621, 18.102], [5.404, -0.187, 17.932], [1.895, 4.967, 15.894], [3.485, 4.404, 16.398], [1.316, 6.68, 15.936], [3.034, 9.376, 15.627], [10.06, 1.299, 13.788], [1.797, 5.119, 18.094], [10.71, 2.252, 19.936], [7.253, 4.387, 16.347], [2.434, -0.055, 18.015], [2.416, 0.389, 16.142], [10.626, 0.113, 12.76], [2.052, 2.529, 18.16], [8.34, 5.815, 16.224], [1.076, 1.044, 15.036]]}, "run_times": ["melt and quench of 2 cells with the learned potential PET-MAD, 64 runs (160 atoms): 2,015 to 5,347 s each on 4 vCPUs (AMD EPYC, Intel Xeon).", "r²SCAN relaxation, 128 runs (160 atoms): 120 to 696 s each on 16 vCPUs (AMD EPYC, Intel Xeon).", "HSE06 single point, 4 runs (160 atoms): 704 to 788 s each on 16 vCPUs (AMD EPYC, Intel Xeon)."]}